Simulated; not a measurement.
{"step": "MoOI* → MoO* + I*", "face": "hexagonal MoSi₂(10-11)", "about": "Part of a network of reactions for the thermal atomic layer deposition of MoSi2 on itself. The slab was cut from the crystal at rev-vdW-DF2's lattice (a = 4.612, c = 6.600 Å), and is 6.8 Å thick, with its lowest 45% of atoms held and Si outermost. In rev-vdW-DF2 it had the lowest surface energy, by only 0.7%, of 24 endings of 6 low-index faces that aren't polar, each in its smallest cell, at chemical potentials midway between those of the film's equilibria with its two neighbouring solids. In rev-vdW-DF2's tests of this slab with Cl, CO and an adatom, a finer k-mesh than the energies' moved an energy of adsorption by up to 0.02 eV (1.5%), a wider cell (where the site was the same) by 0.02 eV (1.3%), and more held layers by 0.03 eV (2.0%), where the percentages are of those energies' mean size. The solid MoSi2 of a cycle's reactions is the usual form, against which this one's static energy is +0.028 eV an atom in rev-vdW-DF2. The film is taken to be this form of the crystal, though it may grow in another, or be amorphous.", "method": "Plane-wave PAW DFT in our DFT code. rev-vdW-DF2 made the structures and vibrations, from starts that learned potentials proposed, and r²SCAN+rVV10, optB88-vdW and RPBE are single points on those structures. optB88-vdW is close kin to rev-vdW-DF2, so their agreement shows little, and RPBE has no dispersion, so it binds large fragments too weakly. A star marks what is adsorbed. Each fragment is alone in its cell on a clean face, where a film that grows is crowded and rough. Energies are electronic, with no zero-point energy unless they say so. The slab is Mo18Si42, with its lowest 27 atoms held, in a cell of 1.07 nm² by 22.5 Å, with a dipole correction. Its k-mesh is 2×2 shifted for structures and 3×3 for energies, which are extrapolated from a Gaussian smearing of 0.2 eV. Each energy had a search for lower electronic states. rev-vdW-DF2's also tested for a magnet, and the other methods have spin only where it found one. Wavenumbers are with the slab held still, so by the reduced mass the stretch of a bond to one of its atoms is too low, by up to about half where that atom is much the lighter. Reactants and products are each at their lowest found, and apart, from runs that aren't among those timed here. Atoms count as bonded within 1.22 times the sum of their covalent radii plus 0.1 Å, and hollows of different stacking aren't told apart.", "search": "The learned potential PET-MAD began 18 scans and 40 guesses with the bonds half made, and refined the lowest, which it also tried at 24 other places. Another learned potential climbed from 32 copies of the lowest tops. DFT tried 4 of the lowest paths, and a lower one may exist. Moves between sites and conformers are taken to be faster than the step. One calculator jumped between all these structures, which is the likely cause of any warning on its trajectory's energy.", "known_errors": ["Against 15 barriers of small molecules on Ru, Rh, Ir and NiAl, derived from measurements (three are those of functionals that match molecular beams, one of them RPBE), the mean absolute error was 0.41 eV (46% of the mean size) in rev-vdW-DF2, 0.50 (55%) in r²SCAN+rVV10, 0.35 (39%) in optB88-vdW and 0.16 (18%) in RPBE. On average rev-vdW-DF2 put the 7 from the gas 0.56 eV (77%) too low, the 5 splittings on the surface 0.29 eV (31%) too low and the 3 recombinations 0.28 eV (22%) too high. In rev-vdW-DF2, 29 differences between them of over 0.2 eV (0.87 on average) were 58% off, and 86% had the right sign. So rev-vdW-DF2 missed our pass mark (0.2 eV and 25%, with differences under 50% off and 85% right in sign). RPBE met it. Trends between faces are barely tested. No measured case had a halogen, a precursor or a large ligand, or was on Mo or a silicide.", "In all 26 whole reactions that were checked against tabulated enthalpies (of metal halides, carbonyls and RuO₄), all four methods put the way from the gaseous precursor to the film too far uphill, by a mean 1.6 to 1.9 eV a molecule (47% to 57% of the mean size). Their spread doesn't show this error, and how it's shared among the steps is unknown.", "A random 162 steps were searched again on PET-MAD alone, about three times as hard and from another seed. In rev-vdW-DF2 its top was over 0.1 eV lower (about 14% of a typical barrier) in 24, and that much higher in 11. Only 10 of the lower ones were converged saddles that lead to the products, and those were at most 0.5 eV lower.", "As a test of the program alone, VASP made r²SCAN+rVV10 single points on the same structures for 1099 steps of smaller fragments without spin. Its barriers differed from our DFT code's by a mean 0.004 eV (0.6% of their mean size), and by at most 0.03."], "outcome": "The top is a saddle that was converged on DFT's forces, with a negative curvature along its mode. DFT relaxations from its two sides gave the structures before and after it. Those could stop at 0.05 eV/Å, so either may be a shelf and no true minimum.", "top_above_the_reactants_eV": {"rev-vdW-DF2": 0.84, "r²SCAN+rVV10": 0.83, "optB88-vdW": 0.86, "RPBE": 0.8, "range": "0.06 eV, 7% of their mean size (0.03 eV without RPBE)"}, "reaction_energy_eV": {"rev-vdW-DF2": 0.31, "r²SCAN+rVV10": 0.27, "optB88-vdW": 0.31, "RPBE": 0.37, "range": "0.10 eV, 32% of their mean size (0.04 eV without RPBE)", "signs": "agree"}, "rates": {"about": "By transition-state theory, at kT/h over the highest in free energy of the top and the two sides, with no tunnelling, diffusion or count of equivalent paths. Where two fragments meet, a constant is per site, and is to be multiplied by both coverages. The adsorbate's atoms vibrate harmonically on a rigid slab, with imaginary modes and those under 50 cm⁻¹ raised to that, which understates the entropy of what is loosely bound.", "°C": [200, 300, 400], "forward": {"rev-vdW-DF2_zero_point_change_to_the_top_eV": -0.01, "rev-vdW-DF2_prefactor_over_the_top_at_300_°C_per_s": "2.1e+12", "log10_rate_constant_per_s": {"rev-vdW-DF2": [3.5, 5.0, 6.1], "r²SCAN+rVV10": [3.5, 5.1, 6.2], "optB88-vdW": [3.2, 4.8, 5.9], "RPBE": [3.9, 5.4, 6.4], "range": [0.7, 0.6, 0.5], "range_without_RPBE": [0.3, 0.3, 0.3]}}, "backward": {"rev-vdW-DF2_zero_point_change_to_the_top_eV": -0.01, "rev-vdW-DF2_prefactor_over_the_top_at_300_°C_per_s": "2.7e+12", "log10_rate_constant_per_s": {"rev-vdW-DF2": [6.9, 7.9, 8.5], "r²SCAN+rVV10": [6.5, 7.5, 8.3], "optB88-vdW": [6.7, 7.7, 8.4], "RPBE": [8.0, 8.8, 9.3], "range": [1.5, 1.3, 1.0], "range_without_RPBE": [0.4, 0.4, 0.2]}}}, "in_rev-vdW-DF2": {"apart": {"MoOI*": "Mo to 2 Mo and 3 Si; I to 1 Si; O to 1 Mo and 1 Si", "MoO*": "Mo to 2 Mo and 3 Si; O to 1 Mo and 1 Si", "I*": "I to 1 Mo and 1 Si"}, "along_the_path": {"before": {"eV_against_the_top_on_the_structures_mesh": -0.22, "parting_Mo1–I2_Å": 2.84, "bonded": "Mo to 2 Mo and 3 Si; I to 1 Si; O to 1 Mo and 1 Si"}, "top": {"eV_against_the_top_on_the_structures_mesh": 0.0, "parting_Mo1–I2_Å": 3.54, "bonded": "Mo to 2 Mo and 3 Si; I to 1 Si; O to 1 Mo and 1 Si"}, "after": {"eV_against_the_top_on_the_structures_mesh": -0.18, "parting_Mo1–I2_Å": 4.37, "bonded": "Mo to 2 Mo and 3 Si; I to 2 Si; O to 1 Mo and 1 Si"}}, "at_the_top": {"bonds_to_the_slab_Å": {"Mo1–Mo(s)": [2.39, 2.69], "Mo1–Si(s)": [2.44, 2.59, 2.86], "I2–Si(s)": [2.58], "O3–Si(s)": [1.7], "O3–Mo(s)": [2.22]}, "own_bonds_Å": {"Mo1–O3": 2.05}, "bader_charge_e": -1.22, "bader_charges_e": {"Mo1": 0.55, "I2": -0.39, "O3": -1.38}, "work_function_eV": {"clean": 5.07, "with_it": 4.77}, "d_band_centre_of_the_bonded_atoms_when_clean_eV": -0.19, "largest_move_of_a_slab_atom_Å": 0.59, "wavenumbers_cm-1": "37i 36 115 140 163 214 314 349 616", "structure_Å": "Mo1 0.00 0.00 0.45; I2 2.19 -2.06 2.31; O3 -1.86 0.85 0.59; Mo(s) 0.39 -0.94 -1.70; Mo(s) -0.97 1.94 -1.13; Si(s) 1.61 1.68 -0.27; Si(s) -1.66 -2.17 -0.40; Si(s) 2.36 -0.96 -0.01; Si(s) -3.43 0.40 0.11"}}, "notes_on_the_results": {"doubts": ["I* moves an atom of the slab by 0.85 Å, so it doesn't simply lie on the face as that was cut."]}, "run_times": ["a search for a fragment's poses with the learned potential PET-MAD (63 atoms): 305 s on 16 vCPUs (AMD EPYC).", "a search for a step's saddles with the learned potential PET-MAD (63 atoms): 929 s on 16 vCPUs (Intel Xeon).", "rev-vdW-DF2 search for a saddle and its ends in our DFT code, with the learned potential PET-MAD choosing the steps, 2 runs (63 atoms): 327 to 530 s each on 16 vCPUs (AMD EPYC).", "rev-vdW-DF2 relaxation of a slab in our DFT code (60 atoms): 35 s on 16 vCPUs (Intel Xeon).", "rev-vdW-DF2 single point on a slab in our DFT code, with a search for lower electronic states, 3 runs (60 to 63 atoms): 17 to 202 s each on 16 vCPUs (AMD EPYC).", "r²SCAN+rVV10 single point on a slab in our DFT code, with a search for lower electronic states, 2 runs (60 to 63 atoms): 60 to 61 s each on 16 vCPUs (AMD EPYC).", "optB88-vdW single point on a slab in our DFT code, with a search for lower electronic states, 2 runs (60 to 63 atoms): 40 to 101 s each on 16 vCPUs (Intel Xeon).", "RPBE single point on a slab in our DFT code, with a search for lower electronic states, 2 runs (60 to 63 atoms): 18 to 34 s each on 16 vCPUs (AMD EPYC, Intel Xeon).", "searches for saddles and their ends with a learned potential, and not DFT (63 atoms): 14 s on one shared H100.", "rev-vdW-DF2 force constants of an adsorbate by finite differences in our DFT code (63 atoms): 195 s on 16 vCPUs (AMD EPYC)."]}